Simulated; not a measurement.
{"material": "amorphous SiO₂/largely crystalline HfO₂ with an oxide layer of Ge, at 3.6×10¹⁴ cations/cm²", "family": "thinner and thicker dipole layers between amorphous silica and largely crystalline hafnia", "design": {"dopant": "Ge", "codopant": null, "share": 50, "cations": 4}, "added_cations_1e14_per_cm2": {"Ge": 3.63}, "method": "Learned potentials made this structure. NEP89 quenched the two films, and PET-MAD relaxed them, and then, with every mass set to 25 u, melted the middle of the stack at 5000 K, held it at 3200 K for 4.5 ps, cooled it to 1400 K in 9 ps and then to 100 K, and relaxed it. r²SCAN at 500 eV (PAW, Γ point, dipole correction) then relaxed it for up to 12 steps, towards 0.12 eV/Å. Atoms tagged 0 stayed where the potentials put them, and those tagged 2 moved as one body. The undoped stacks' and crystalline oxides' values were calculated beforehand in the DFT code, with the same PAW files. A threshold shift is the vacuum step of a blank, which is the same stack with a layer of HfO₂, less this stack's. The blank's layer has as many cations as this one. What HSE06 adds to the blank is taken from a blank with eight. No cell was tested for whether bonds still join the silica to the hafnia.", "check_against_measurements": "At this dose the method failed its check. With La, Al and Y, mean shifts from the blank were 0.165 V off, where predicting no shift gives 0.166, though the three came out in the measured order. From the stack with no layer, which wasn't the check's zero, they were 0.05 V off. The measured values were interpolated or scaled from other doses, and the other elements and quantities are unchecked at this one. No measured shift was compared for Ge.", "limits": "There is no silicon channel, gate metal or fixed charge, and the layer was put at the interface by hand. The potentials have no explicit long-range electrostatics. PET-MAD's energies favour large dipoles more than r²SCAN's do, so it probably exaggerates differences between layers. The slab's free faces can set its gap. The melt's height is fixed by an assumed volume for each oxide, which the added thickness mostly repeats.", "note": "This is one small glass. Its step scatters from glass to glass by 0.6 to 1.2 V, depending on the layer, so only the mean of many is a prediction. A state's shares are as the DFT code divides it among the atoms, and another division would give other shares.", "zero_of_the_shifts": "The blank only adds HfO₂ to HfO₂, which should shift nothing, yet its vacuum step lies 0.21 ± 0.05 V from that of the stack with no layer, for an unknown cause. So the zero of these shifts is unsure by about that much, and those from the blank were mostly more negative than the measured ones.", "threshold_shift_of_all_cells_V": {"mean": 0.013, "standard_error": 0.075, "cells": 125, "mean_from_the_stack_with_no_layer": 0.232}, "r2SCAN": {"vacuum_step_hafnia_less_silica_eV": -1.669, "slab_gap_eV": 4.158, "highest_filled_state_shares": {"Si": 0.0, "O": 0.95, "Hf": 0.05, "Ge": 0.0}, "lowest_empty_state_shares": {"Si": 0.0, "O": 0.39, "Hf": 0.61, "Ge": 0.0}, "threshold_shift_V": 0.068, "largest_force_left_eV_per_angstrom": 0.087, "dopants": {"Ge": {"effective_coordination_number": 3.98, "oxygen_bond_angstrom": 1.748, "share_of_its_oxygens_on_Si": 0.2, "share_of_its_oxygens_on_Hf": 0.73}}, "Si_O_Si_bridges": 46, "oxygens_on_one_Si": 4, "O_O_bonds": 0}, "structure_from_the_learned_potentials": {"cell_angstrom": [10.5, 10.5, 28.0], "elements": "Si Si O O Si O O Si O Si Si Si O O O O Si Si O O O O Si O O O O O Si O Si O O O O O Si O Si O Si O O O O O O O O O Si O Si Si Si Si O Si O O O O O Si Si O O O O O O Si O O O O O O Hf O O O O O Hf O O Hf O Hf O O Hf O O O Hf Hf O Hf Hf O O Hf O O O O Hf Hf O Hf Hf Hf O O O O Hf O O O O O O O Hf O Hf Hf O O Hf O O O O Hf Hf Hf O Hf O O O O Ge O Ge Ge O O O O O Ge", "tags": "100111101110010111010010101001011010100111000111111010001110000100111010112212212112222221111121121222211212222121211112221111112122212121211122111111111111", "positions_angstrom": [[6.735, 4.606, 13.11], [10.06, 7.42, 6.365], [2.42, 7.739, 7.504], [3.434, 7.835, 9.745], [0.44, 0.685, 12.916], [0.72, 3.383, 9.64], [5.219, 4.785, 12.518], [6.4, 3.985, 6.912], [5.696, 9.34, 10.11], [3.091, 1.395, 12.005], [7.409, 2.706, 11.151], [7.18, 6.887, 6.059], [9.618, 8.591, 7.417], [4.527, 0.719, 12.449], [2.889, 2.609, 8.428], [0.739, 9.479, 10.028], [10.409, 3.135, 11.023], [7.116, 5.125, 9.501], [6.654, 5.325, 5.969], [7.409, 7.885, 11.389], [2.307, 5.9, 5.708], [6.117, 7.909, 5.328], [3.926, 4.423, 11.602], [0.992, 3.598, 6.902], [4.197, 4.226, 10.029], [8.722, 7.001, 5.5], [9.965, 7.398, 11.419], [6.251, 1.048, 8.476], [8.091, 9.01, 7.782], [7.2, 3.077, 12.717], [3.432, 8.661, 8.354], [2.52, 0.897, 10.561], [2.032, 0.837, 13.1], [0.709, 1.144, 8.349], [8.873, 3.032, 10.593], [4.889, 4.062, 7.481], [8.506, 6.684, 11.405], [2.571, 5.163, 8.182], [4.986, 8.916, 5.954], [1.995, 8.102, 11.878], [1.637, 0.177, 9.366], [0.004, 9.682, 12.538], [0.806, 8.001, 5.461], [0.138, 6.085, 7.126], [6.625, 2.439, 6.331], [6.35, 0.906, 14.893], [7.024, 1.144, 10.89], [9.252, 3.936, 14.641], [0.093, 1.676, 11.707], [8.497, 5.798, 10.034], [3.256, 7.299, 11.277], [2.778, 10.134, 8.347], [0.526, 8.631, 11.429], [1.266, 2.675, 8.237], [3.678, 4.028, 8.548], [6.469, 0.862, 6.851], [2.955, 5.736, 11.623], [5.953, 7.798, 10.686], [6.579, 3.879, 10.403], [7.447, 4.266, 8.111], [7.717, 10.283, 6.795], [4.834, 8.659, 7.56], [3.55, 8.438, 5.267], [6.713, 0.066, 9.717], [1.484, 5.181, 6.956], [7.299, 7.582, 7.545], [3.227, 3.023, 12.078], [8.009, 9.675, 9.251], [10.195, 1.06, 14.309], [5.354, 0.035, 5.926], [4.774, 7.6, 11.802], [2.321, 7.546, 5.889], [10.234, 0.5, 18.961], [9.814, 8.869, 15.431], [3.624, 4.461, 22.682], [6.069, 7.956, 22.73], [7.599, 1.0, 19.035], [6.389, 6.204, 20.918], [7.506, 0.956, 21.198], [7.893, 5.663, 12.553], [3.668, 6.2, 20.721], [3.387, 9.558, 17.147], [2.216, 7.974, 19.14], [8.922, 9.703, 20.721], [7.506, 4.455, 21.204], [8.876, 7.956, 22.678], [3.623, 0.956, 22.673], [2.257, 7.953, 21.199], [6.064, 0.951, 22.722], [1.401, 4.354, 16.915], [3.664, 1.146, 15.076], [7.555, 6.288, 17.124], [8.677, 9.749, 18.565], [7.654, 2.877, 17.031], [8.87, 0.958, 22.674], [6.048, 6.414, 9.722], [0.504, 7.3, 15.759], [10.17, 6.203, 22.307], [1.992, 6.304, 17.017], [2.257, 4.455, 21.204], [4.922, 9.702, 22.301], [6.388, 2.706, 20.915], [1.142, 9.704, 20.92], [8.079, 4.56, 16.042], [1.122, 0.159, 16.643], [6.068, 4.451, 22.733], [10.182, 8.329, 18.105], [8.916, 2.709, 20.721], [4.92, 6.202, 22.309], [2.254, 0.956, 21.202], [3.667, 2.712, 20.723], [9.035, 6.328, 18.565], [7.509, 7.953, 21.203], [4.103, 3.263, 18.706], [1.138, 6.203, 20.912], [8.855, 0.595, 16.809], [8.445, 4.446, 18.985], [7.785, 7.903, 19.084], [9.097, 2.458, 18.606], [8.874, 4.461, 22.679], [3.67, 9.701, 20.717], [1.137, 2.704, 20.912], [2.435, 0.896, 18.974], [5.042, 7.645, 19.027], [2.442, 4.555, 19.045], [0.047, 6.349, 14.13], [3.023, 1.06, 16.873], [4.515, 7.174, 16.508], [10.169, 9.703, 22.308], [3.509, 6.445, 18.517], [0.819, 7.952, 22.729], [0.813, 0.956, 22.731], [4.919, 2.704, 22.308], [4.967, 1.619, 17.7], [0.817, 4.452, 22.729], [4.967, 4.908, 18.368], [3.626, 7.954, 22.672], [1.352, 9.734, 18.58], [10.168, 2.704, 22.306], [6.186, 7.73, 17.547], [9.998, 5.644, 16.863], [6.704, 1.068, 16.811], [6.393, 9.702, 20.91], [8.916, 6.206, 20.721], [0.103, 3.049, 17.586], [4.785, 9.138, 14.573], [4.875, 0.348, 14.132], [0.239, 4.26, 12.154], [3.627, 8.497, 15.734], [10.115, 0.048, 15.712], [6.864, 9.582, 17.296], [2.964, 3.086, 17.048], [1.448, 4.13, 14.946], [2.108, 8.18, 15.024], [6.66, 4.786, 14.716], [0.158, 4.621, 13.872]]}, "structure_after_r2SCAN": {"cell_angstrom": [10.5, 10.5, 28.0], "elements": "Si Si O O Si O O Si O Si Si Si O O O O Si Si O O O O Si O O O O O Si O Si O O O O O Si O Si O Si O O O O O O O O O Si O Si Si Si Si O Si O O O O O Si Si O O O O O O Si O O O O O O Hf O O O O O Hf O O Hf O Hf O O Hf O O O Hf Hf O Hf Hf O O Hf O O O O Hf Hf O Hf Hf Hf O O O O Hf O O O O O O O Hf O Hf Hf O O Hf O O O O Hf Hf Hf O Hf O O O O Ge O Ge Ge O O O O O Ge", "tags": "100111101110010111010010101001011010100111000111111010001110000100111010112212212112222221111121121222211212222121211112221111112122212121211122111111111111", "positions_angstrom": [[6.762, 4.614, 13.1], [10.06, 7.42, 6.365], [2.42, 7.739, 7.504], [3.451, 7.832, 9.737], [0.486, 0.706, 12.867], [0.721, 3.41, 9.611], [5.242, 4.774, 12.51], [6.4, 3.985, 6.912], [5.713, 9.334, 10.099], [3.116, 1.413, 11.959], [7.423, 2.699, 11.144], [7.18, 6.887, 6.059], [9.618, 8.591, 7.417], [4.575, 0.763, 12.349], [2.889, 2.609, 8.428], [0.75, 9.481, 10.01], [10.414, 3.154, 10.986], [7.13, 5.119, 9.5], [6.654, 5.325, 5.969], [7.427, 7.882, 11.37], [2.307, 5.9, 5.708], [6.117, 7.909, 5.328], [3.942, 4.432, 11.6], [0.992, 3.598, 6.902], [4.206, 4.237, 10.024], [8.722, 7.001, 5.5], [9.981, 7.414, 11.385], [6.251, 1.048, 8.476], [8.091, 9.01, 7.782], [7.237, 3.086, 12.707], [3.432, 8.661, 8.354], [2.533, 0.917, 10.525], [2.082, 0.811, 13.059], [0.709, 1.144, 8.349], [8.883, 2.997, 10.564], [4.889, 4.062, 7.481], [8.528, 6.688, 11.384], [2.571, 5.163, 8.182], [4.986, 8.916, 5.954], [2.014, 8.117, 11.864], [1.639, 0.182, 9.356], [0.026, 9.708, 12.506], [0.806, 8.001, 5.461], [0.138, 6.085, 7.126], [6.625, 2.439, 6.331], [6.428, 0.946, 14.786], [7.031, 1.14, 10.89], [9.296, 4.016, 14.599], [0.167, 1.708, 11.664], [8.517, 5.793, 10.017], [3.275, 7.306, 11.27], [2.778, 10.134, 8.347], [0.545, 8.64, 11.411], [1.266, 2.675, 8.237], [3.678, 4.028, 8.548], [6.469, 0.862, 6.851], [2.977, 5.748, 11.631], [5.971, 7.791, 10.672], [6.597, 3.874, 10.398], [7.447, 4.266, 8.111], [7.717, 10.283, 6.795], [4.834, 8.659, 7.56], [3.55, 8.438, 5.267], [6.723, 0.067, 9.715], [1.484, 5.181, 6.956], [7.299, 7.582, 7.545], [3.221, 3.038, 12.061], [8.023, 9.686, 9.246], [10.236, 1.132, 14.239], [5.354, 0.035, 5.926], [4.795, 7.596, 11.789], [2.321, 7.546, 5.889], [10.245, 0.615, 18.877], [9.852, 8.946, 15.359], [3.63, 4.573, 22.578], [6.076, 8.067, 22.625], [7.613, 1.103, 18.936], [6.395, 6.315, 20.813], [7.512, 1.067, 21.093], [7.915, 5.666, 12.527], [3.674, 6.312, 20.617], [3.473, 9.628, 16.991], [2.236, 8.076, 19.034], [8.929, 9.815, 20.616], [7.513, 4.566, 21.099], [8.883, 8.067, 22.574], [3.629, 1.068, 22.568], [2.264, 8.064, 21.095], [6.071, 1.063, 22.618], [1.434, 4.442, 16.815], [3.77, 1.224, 14.972], [7.599, 6.412, 17.017], [8.68, 9.85, 18.471], [7.681, 2.942, 16.945], [8.877, 1.069, 22.57], [6.063, 6.407, 9.713], [0.548, 7.38, 15.632], [10.177, 6.315, 22.202], [2.03, 6.398, 16.901], [2.264, 4.566, 21.099], [4.929, 9.813, 22.197], [6.394, 2.817, 20.811], [1.149, 9.816, 20.815], [8.142, 4.639, 16.013], [1.157, 0.234, 16.557], [6.074, 4.562, 22.629], [10.199, 8.449, 18.037], [8.923, 2.82, 20.617], [4.926, 6.314, 22.205], [2.261, 1.067, 21.098], [3.674, 2.823, 20.618], [9.066, 6.461, 18.454], [7.515, 8.065, 21.099], [4.098, 3.332, 18.594], [1.145, 6.314, 20.808], [8.881, 0.682, 16.726], [8.499, 4.56, 18.843], [7.784, 8.009, 18.986], [9.124, 2.543, 18.502], [8.881, 4.573, 22.575], [3.677, 9.813, 20.612], [1.144, 2.816, 20.808], [2.469, 0.986, 18.865], [5.064, 7.73, 18.908], [2.445, 4.652, 18.935], [0.052, 6.432, 14.018], [3.078, 1.116, 16.743], [4.556, 7.231, 16.383], [10.176, 9.814, 22.204], [3.528, 6.544, 18.408], [0.826, 8.063, 22.625], [0.82, 1.067, 22.626], [4.926, 2.816, 22.204], [4.988, 1.713, 17.592], [0.824, 4.563, 22.625], [4.966, 4.97, 18.266], [3.633, 8.066, 22.567], [1.354, 9.846, 18.504], [10.175, 2.816, 22.202], [6.206, 7.833, 17.429], [10.044, 5.765, 16.768], [6.722, 1.16, 16.709], [6.4, 9.814, 20.805], [8.923, 6.317, 20.616], [0.082, 3.168, 17.437], [4.844, 9.186, 14.432], [4.96, 0.398, 14.022], [0.223, 4.309, 12.085], [3.681, 8.551, 15.59], [10.138, 0.123, 15.638], [6.883, 9.679, 17.204], [2.955, 3.138, 16.938], [1.491, 4.25, 14.843], [2.152, 8.254, 14.893], [6.704, 4.813, 14.704], [0.176, 4.699, 13.792]]}, "run_times": ["melt and quench of 2 cells with the learned potential PET-MAD, 64 runs (156 atoms): 2,518 to 5,607 s each on 4 vCPUs (AMD EPYC, Intel Xeon).", "r²SCAN relaxation, 128 runs (156 atoms): 89 to 1,239 s each on 16 vCPUs (AMD EPYC, Intel Xeon).", "HSE06 single point, 3 runs (156 atoms): 444 to 1,556 s each on 16 vCPUs (AMD EPYC, Intel Xeon)."]}